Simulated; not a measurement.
{"formula": "Mg8Pt2Au", "space_group": "C2/m", "property": "electric field gradients and quadrupole couplings", "method": {"name": "r²SCAN", "program": "dft", "known_error": "These runs use's own PAW data, which differ from the ground state's."}, "notes": ["The gradients are for atoms at rest. Vzz is the tensor's principal value of largest size. A coupling is the size of eQVzz/h, for the isotope's tabulated quadrupole moment Q (Stone, IAEA, INDC(NDS)-0833, 2021). A site's number counts its element's sites in the structure's order.", "Spin–orbit coupling is left out, which can move the gradients at and beside Pt and Au. In our tests it moved some heavy elements' by next to nothing, and Bi's in Bi₂Se₃ by over half.", "We haven't compared a gradient at Pt with measurement, so the known error doesn't cover it."], "caution": "Some of these results are doubtful; see the notes after them.", "values": {"sites": {"Mg1": {"Vzz_1e21_V_per_m2": 2.61, "asymmetry": 0.02, "isotope": "25Mg", "quadrupole_coupling_size_MHz": 12.6, "highest_NQR_line_MHz": 3.77}, "Mg2": {"Vzz_1e21_V_per_m2": -0.6, "asymmetry": 0.11, "isotope": "25Mg", "quadrupole_coupling_size_MHz": 2.86, "highest_NQR_line_MHz": 0.857}, "Mg3": {"Vzz_1e21_V_per_m2": 1.05, "asymmetry": 0.98, "isotope": "25Mg", "quadrupole_coupling_size_MHz": 5.03, "highest_NQR_line_MHz": 1.34}, "Mg4": {"Vzz_1e21_V_per_m2": 1.2, "asymmetry": 0.71, "isotope": "25Mg", "quadrupole_coupling_size_MHz": 5.78, "highest_NQR_line_MHz": 1.61}, "Pt": {"Vzz_1e21_V_per_m2": 6.35, "asymmetry": 0.14}, "Au": {"Vzz_1e21_V_per_m2": -11.2, "asymmetry": 0.32, "Vzz_axis": "along c", "isotope": "197Au", "quadrupole_coupling_size_MHz": 148, "highest_NQR_line_MHz": 75.2}}}, "structure": {"cell": {"a": 15.508, "b": 4.462, "c": 6.474, "beta": 111.71}, "sites": [["Mg", "4i", 0.1038, 0, 0.4506], ["Mg", "4i", 0.1696, 0, 0.9413], ["Mg", "4i", 0.3045, 0, 0.7139], ["Mg", "4i", 0.4755, 0, 0.2328], ["Pt", "4i", 0.3197, 0, 0.3172], ["Au", "2a", 0, 0, 0]], "relaxed_in": "r²SCAN", "starting_structure": "a calculated one from the Alexandria database"}, "ground_state": {"method": "r²SCAN", "program": "dft", "energy_above_hull_meV_per_atom": 24, "magnetic_order": "none"}, "notes_on_the_results": {"notes": ["By Löwdin's projections in the DFT code, Au's d orbitals hold 9.83 electrons, and dxy + dx²−y² − (dxz + dyz)/2 − dz² is +0.01, with z along the axis of Vzz. These counts move charge from anions to cations, so they compare only between sites with like neighbours, and to about 0.03 electron. A positive imbalance makes Vzz more positive, but uneven p orbitals, which aren't counted, often outweigh it.", "The gradient at Pt is what is left of large parts that cancel.", "The gradient at Au is less sure than the known error says. Those of linear gold(I) were 11 to 38% too small, and those of square-planar gold(III) up to 1.9 mm/s off, most of all where the measured one is near zero.", "At Mg1, Mg2, Mg3, Mg4 and Pt, a coarser mesh of k-points may change the gradient by up to a quarter, or by 0.04 × 10²¹ V/m² where it is small.", "Where the asymmetry is near 1, Vzz's sign and axis say little."]}, "run_times": {"this_property": ["r²SCAN single point with electric field gradients (11 atoms, 960 k-points): 77 s on 4 vCPUs (Intel Xeon).", "r²SCAN single point with electric field gradients on a coarser k-mesh as a check (11 atoms, 450 k-points): 81 s on 4 vCPUs (Intel Xeon).", "r²SCAN single point (11 atoms, 450 k-points): 19 s on 16 vCPUs (AMD EPYC).", "Together these used 16 vCPU-minutes."]}}